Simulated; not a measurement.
{"formula": "BaCu4S3", "space_group": "Cmcm", "property": "self-trapping of a carrier as a small polaron", "of": {"carrier": "electron"}, "method": {"name": "r²SCAN supercell at one k-point, searched from several distortions in PBEsol, with the carrier's self-interaction avoided by taking its energy from an orbital of the distorted, neutral cell and its forces from a run with a twentieth of it", "program": "VASP 6.6.1, with our DFT code for the permittivities", "known_error": "In 34 cases in oxides and halides, of which only three were free holes, it agreed with measurement on whether a carrier traps itself."}, "notes": ["A starting distortion around a single atom was calculated for Cu and Ba, and for no other element.", "Only a few of the crystal's bonds and sites were distorted, so a trap elsewhere isn't ruled out.", "The remaining notes are on the crystal's structure and ground state.", "r²SCAN puts Cu's and Ag's filled d levels too high, so such a compound's gap is typically 0.6 to 1.1 eV too narrow, and can close."], "caution": "Some of these results are doubtful; see the notes after them.", "structure": {"cell": {"a": 3.93, "b": 14.476, "c": 10.099}, "sites": [["Ba", "4c", 0, 0.2544, 0.25], ["Cu", "8f", 0, 0.092, 0.5218], ["Cu", "8f", 0, 0.5026, 0.1267], ["S", "4c", 0, 0.9422, 0.25], ["S", "8f", 0, 0.3504, 0.5513]], "relaxed_in": "r²SCAN", "starting_structure": "a measured one from the Crystallography Open Database"}, "values": {"trapping_energy_eV": 0.0}, "ground_state": {"method": "r²SCAN", "program": "our DFT code", "energy_above_hull_meV_per_atom": 9, "magnetic_order": "none"}, "notes_on_the_results": {"notes": ["The perfect crystal gains by a distortion that a defect or a carrier set off in another calculation, so it is probably unstable at 0 K, and these numbers are for the undistorted form.", "The supercell has 80 atoms, and its images lie 10.1 Å apart. In that cell, at one mean-value k-point, away from Γ, VASP relaxed four starting distortions with PBEsol, in which none bound the electron, and then the likeliest of them with r²SCAN. In r²SCAN, at that k-point, the undistorted cell's lowest empty orbital is 51% on Cu, 29% on S and 20% on Ba, counting only what lies within spheres about the atoms, which would miss much of it if it is s-like.", "No self-trapped electron was found. From the likeliest starting structure it spread too far to count as localised in both functionals, even when the forces that it exerts on the atoms were artificially increased. So the trapping energy is given as 0. A large polaron, wider than the cell, isn't ruled out."]}, "run_times": {"this_property": ["Our DFT code, r²SCAN single point (16 atoms, 48 k-points): 18 s on 4 vCPUs (AMD EPYC).", "Our DFT code, r²SCAN DFPT permittivity and Born charges with their ground state (16 atoms, 48 k-points): 6.2 min on 16 vCPUs (AMD EPYC).", "Our DFT code, r²SCAN DFPT Γ-point phonons with their ground state (16 atoms, 48 k-points): 50 min on 16 vCPUs (AMD EPYC)."]}}